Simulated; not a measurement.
{"formula": "Ba2Mg2SnSi", "space_group": "P4mm", "property": "electric field gradients and quadrupole couplings", "method": {"name": "r²SCAN", "program": "dft", "known_error": "In our tests on 74 crystals, 83 quadrupole couplings of various elements lay typically 10% from the measured ones, and within 25% four times in five, though small ones can be far off."}, "notes": ["The gradients are for atoms at rest. Vzz is the tensor's principal value of largest size. A coupling is the size of eQVzz/h, for the isotope's tabulated quadrupole moment Q (Stone, IAEA, INDC(NDS)-0833, 2021). A site's number counts its element's sites in the structure's order.", "Spin–orbit coupling is left out, which can move the gradients at and beside Sn. In our tests it moved some heavy elements' by next to nothing, and Bi's in Bi₂Se₃ by over half."], "caution": "Some of these results are doubtful; see the notes after them.", "values": {"sites": {"Ba1": {"Vzz_1e21_V_per_m2": 4.15, "asymmetry": 0.0, "isotope": "137Ba", "quadrupole_coupling_size_MHz": 23.7, "highest_NQR_line_MHz": 11.8}, "Ba2": {"Vzz_1e21_V_per_m2": 4.85, "asymmetry": 0.0, "isotope": "137Ba", "quadrupole_coupling_size_MHz": 27.7, "highest_NQR_line_MHz": 13.8}, "Mg": {"Vzz_1e21_V_per_m2": 0.2, "asymmetry": 0.3, "Vzz_axis": "at right angles to c", "isotope": "25Mg", "quadrupole_coupling_size_MHz": 0.968, "highest_NQR_line_MHz": 0.285}, "Sn": {"Vzz_1e21_V_per_m2": 4.76, "asymmetry": 0.0}, "Si": {"Vzz_1e21_V_per_m2": 0.46, "asymmetry": 0.0}}}, "structure": {"cell": {"a": 4.794, "c": 8.041}, "sites": [["Ba", "1a", 0, 0, 0], ["Ba", "1b", 0.5, 0.5, 0.3278], ["Mg", "2c", 0.5, 0, 0.6777], ["Sn", "1a", 0, 0, 0.4592], ["Si", "1b", 0.5, 0.5, 0.8723]], "relaxed_in": "r²SCAN", "starting_structure": "a calculated one from the Open Quantum Materials Database"}, "ground_state": {"method": "r²SCAN", "program": "dft", "energy_above_hull_meV_per_atom": 16, "magnetic_order": "none"}, "notes_on_the_results": {"notes": ["At Ba1, Ba2, Sn and Si, a coarser mesh of k-points may change the gradient by up to a quarter, or by 0.04 × 10²¹ V/m² where it is small."]}, "run_times": {"this_property": ["r²SCAN single point with electric field gradients (6 atoms, 2,016 k-points): 12 s on 16 vCPUs (AMD EPYC).", "r²SCAN single point with electric field gradients (6 atoms, 980 k-points): 15 s on 4 vCPUs (AMD EPYC).", "Together these used 4.2 vCPU-minutes."]}}